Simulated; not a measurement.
{"formula": "K3Lu(BO3)2", "space_group": "Pnnm", "property": "relaxed structure and formation energy", "method": {"name": "r²SCAN", "program": "dft", "known_error": "On oxides and halides in our tests, it missed measured formation enthalpies by 0.07 eV per atom and volumes by 1% on average. Its competing phases and elements may have used any of our builds. Put on one zero, their energies agreed within 0.13 meV per atom in nine of ten, but about one magnetic run in fifty ended in another state."}, "notes": ["A learned potential took the relaxation's first steps, and DFT finished it. No distortion of lower symmetry was looked for, except any that an order of spins or orbitals brings, so the crystal may be unstable against one.", "The hull is built from a list of measured and predicted phases of these elements, in the same method. Most of those were relaxed by a learned potential and then loosely by DFT, which in a few left the potential's cell as it was.", "A label such as K1 counts that element's sites, in the structure's order.", "The formation energy is relative to bcc K, hcp Lu (ferromagnetic in r²SCAN, unlike the real metal; the moments lower that metal by about 25 meV per Lu atom), α-rhombohedral B and O₂ molecules.", "Our list of phases has no other structure of this formula, so none was compared.", "The gap in r²SCAN is typically 20 to 30% too narrow, by our tests."], "values": {"formation_energy_eV_per_atom": -2.692, "energy_above_hull_meV_per_atom": 0, "cohesive_energy_eV_per_atom": 5.72, "band_gap_eV": 3.77, "gap_is_direct": true, "least_direct_gap_eV": 3.77, "density_g_per_cm3": 3.97, "volume_Å3_per_atom": 14.28, "magnetic_order": "none", "dimensions_of_bonding": 3, "is_polar": false, "nearest_neighbours_Å": {"B–O": 1.38, "Lu–O": 2.21, "K–O": 2.72}, "neighbours": {"K1": "6 O (4 at 2.72 and 2 at 2.76 Å)", "K2": "9 O (6 at 2.72 to 2.76 and 3 at 3.17 to 3.38 Å) [1 more O at 3.84 Å]", "Lu": "6 O (2 at 2.21 and 4 at 2.22 Å) [LuO₆ octahedron]", "B": "3 O at 1.38 Å", "O1": "1 B at 1.38 Å, 1 Lu at 2.21 Å and 4 K (3 at 2.76 and 1 at 3.38 Å)", "O2": "1 B at 1.38 Å, 1 Lu at 2.22 Å and 4 K (2 at 2.72, 1 at 2.73 and 1 at 3.17 Å)"}, "shortest_distances_of_other_pairs_Å": {"K–B": 3.09, "K–Lu": 3.37, "K–K": 3.44}, "lowest_mixture_of_other_formulas": [{"formula": "K4B2O5", "space_group": "C2/c", "share_of_atoms": 0.458, "formation_energy_eV_per_atom": -2.24, "structure_is_by_analogy": true}, {"formula": "KBO2", "space_group": "R-3c", "share_of_atoms": 0.333, "formation_energy_eV_per_atom": -2.467, "structure_is_from": "the Materials Project"}, {"formula": "Lu2O3", "space_group": "Ia-3", "share_of_atoms": 0.208, "formation_energy_eV_per_atom": -3.86, "structure_is_from": "the Materials Project"}], "energy_above_that_mixture_meV_per_atom": -39}, "structure": {"cell": {"a": 6.749, "b": 9.26, "c": 5.483}, "sites": [["K", "2a", 0, 0, 0], ["K", "4g", 0.2273, 0.3326, 0], ["Lu", "2d", 0, 0.5, 0.5], ["B", "4g", 0.2347, 0.6666, 0], ["O", "4g", 0.3095, 0.8057, 0], ["O", "8h", 0.1962, 0.597, 0.2183]], "relaxed_in": "r²SCAN", "before_relaxation": {"source": "a calculated one from the Alexandria database", "space_group": "Pnnm", "cell": {"a": 6.84, "b": 9.294, "c": 5.516}, "sites": [["K", "2a", 0, 0, 0], ["K", "4g", 0.228, 0.333, 0], ["Lu", "2d", 0, 0.5, 0.5], ["B", "4g", 0.2337, 0.6668, 0], ["O", "4g", 0.3117, 0.8057, 0], ["O", "8h", 0.1936, 0.5974, 0.219]]}}, "notes_on_the_results": {"notes": ["Through its 6 O, Lu shares corners with 6 B. Through its 3 O, B shares corners with 3 Lu. That count leaves out K.", "The relaxed crystal is itself among the listed phases, one built by analogy with a form of K₃YB₂O₆.", "No moments survive from a start with parallel spins.", "The band gap is direct, at Γ."]}, "run_times": {"relaxation_and_ground_state": ["The learned potential PET-MAD, first guess at the structure, which DFT may not use (24 atoms): 8 s on 4 vCPUs (AMD EPYC).", "r²SCAN single point (24 atoms, 36 k-points, spin-polarised): 27 s on 4 vCPUs (Intel Xeon).", "r²SCAN single point (24 atoms, 120 k-points): 7 s on 16 vCPUs (Intel Xeon).", "r²SCAN relaxation (24 atoms, 36 k-points, 5 steps): 6 s on 16 vCPUs (Intel Xeon).", "r²SCAN single point with band energies (24 atoms, 36 k-points, bands at 55 k-points): 11 s on 16 vCPUs (Intel Xeon).", "r²SCAN single point with band energies (24 atoms, 36 k-points, bands at 4 k-points): 21 s on 4 vCPUs (Intel Xeon).", "Together these used 10 vCPU-minutes."]}}